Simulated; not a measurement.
{"film": "amorphous Ga–Zn oxide (Ga:Zn = 2:1)", "defect": "an oxygen vacancy", "method": "Plane-wave PAW DFT in VASP 6.6.1, with the potentials In_d, Ga_d_GW, Zn, O and H, at 450 eV, in a periodic amorphous cell of about 72 metal atoms, made self-consistent at the one k-point (¼, ¼, ¼). Each run begins with a rough one in PBEsol, which in a charged cell gives a BRMIX warning, as it starts from neutral atoms. Every run is a single point at a structure that r²SCAN relaxed in our DFT code, in a cell that a learned potential had quenched. A defect's structure is a minimum from a search about one site. It needn't be the lowest there, nor its charge the stable one. The cell has one defect for about 100 O, and a uniform background cancels any charge. Its O are matched to the perfect film's by the least movement, which also names any vacant site, and a distance from the defect is from the nearest of that site and its H. The O K edge is the absorption of X-rays by one O's 1s electron, in the dipole approximation, as the mean of three polarisations. The cell is made self-consistent, without spin, with a whole 1s electron or half of one taken from that O and from the cell, in the meta-GGA r²SCAN or LAK. With that density held, the empty levels are found at four special k-points. A line's energy is its level, plus the cost in total energy of the whole hole in the same functional, plus one constant for each method, which puts crystalline ZnO's highest peak at 537.6 eV, the median of seven published spectra, which span 1.1 eV. Lines are Gaussians, 1 eV wide at half height, and there are no vibrations or excitations of a second electron. Everything is for 528 to 548 eV. The edge is where the cross-section first reaches 0.25 Mb, the mean energy is weighted by it, and a peak is a maximum that stands out by 3% of the highest. An initial-state shift is the depth of r²SCAN's 1s level with no hole, less the mean in the perfect cell. For that, the levels of the half of the atoms that lie furthest from the defect are aligned with the perfect cell's. The O is the hydroxyl's, or at a vacancy the one within 4 Å whose level the vacancy changes most, up or down. It's compared with the O at the same site of the perfect film. A film's spectrum would be the mean over all its O. The initial-state shifts aren't corrected for the charged defect's periodic images or background. In, Ga and Zn count as bonded to O within 2.65, 2.35 and 2.5 Å, and to H within 2.45, 2.2 and 2.25, and H to O within 1.3.", "film's_making": "The film is modelled by 8 cubic, periodic and stoichiometric cells of 168 atoms, with no surface and no hydrogen of their own. A learned potential cooled each from a melt, at 10 K/ps from 1,900 to 700 K, at no pressure. r²SCAN relaxed the cells to zero pressure, though a cube keeps a shear stress of about 1 GPa, and aged them: it put a vacancy (neutral, and +2) or a proton at each O, or a hydride beside each metal atom, relaxed, undid that and relaxed again, and kept any form that was over 0.04 eV lower with no O–O or metal–metal bond. A wider search can still find lower ones. A sputtered or ALD film isn't made so, and its structure may differ.", "known_errors": "At three sites in r²SCAN with a whole hole, a 3×3×3 mesh in place of the four k-points changed the cross-section by 1% on average, and moved the edge and peaks by at most 0.1 eV, though a faint peak can come or go. No larger cell was tried, and no second code has repeated a spectrum.", "lab_check": "Six measured peaks of crystalline β-Ga₂O₃, In₂O₃ and Mg(OH)₂ were compared with our nearest ones. On the scale that we had fixed beforehand, from the highest peaks of ZnO and MgO, r²SCAN's with a whole hole were 1.0 eV off on average, or 30% of the peaks' spacing, which misses our bar of 15%. That matched different peaks of MgO, so after seeing the spectra we set the scale here on ZnO alone. On it the miss is 0.5 eV (15%) with a whole hole in either functional, which is no fresh test. Half a hole does as well on the oxides, but gives no separate first peak in the hydroxide. The heights weren't checked, and we found no measured spectrum of a film like these or of a defect.", "series": "O K edges: oxygen vacancies in amorphous Ga–Zn oxide (Ga:Zn = 2:1)", "cell": {"name": "cell 8, site 77", "atoms_with_no_defect": "Ga48 Zn24 O96", "side_Å": 12.94, "film's_density_g/cm³": 5.08}, "charge": "+2", "metals_about_the_vacant_site_in_the_perfect_film": "Ga2Zn", "atoms_within_4_Å_of_the_defect_or_described_below,_by_their_numbers_in_this_cell,_xyz_in_Å": "the vacant site: 0.00 0.00 0.00; Zn 59: 2.25 0.44 -1.26; O 161: -0.83 -1.15 -2.58; O 164: 1.06 1.50 -2.35; Zn 54: 1.12 -2.04 1.91; O 130: -0.71 -2.32 1.85; Ga 22: -0.46 0.58 -2.96; O 118: -2.88 -0.02 1.06; O 124: 3.02 0.81 0.40; Ga 3: -1.95 -0.97 2.34; O 115: -1.37 2.83 0.57; O 92: 1.45 -0.56 3.08; O 162: -1.88 1.63 -2.42; Ga 42: -2.88 1.85 1.02; O 89: 2.82 -1.33 -1.76; Ga 7: -1.90 -2.46 -1.83; Zn 51: 2.83 0.51 2.35; Zn 64: -1.26 3.26 -1.30; O 86: -1.25 0.17 3.59; O 144: -0.61 -3.60 -1.21; O 158: 2.85 -2.33 1.26; O 150: -3.09 -2.34 -0.43", "O": "atom 164", "is": "the most changed O within 4 Å", "neighbours_(and_how_many_O_each_metal_has)": "Ga at 1.88 Å (4 O), Ga at 1.91 Å (4 O), Zn at 1.93 Å (3 O)", "from_the_defect_Å": 2.98, "in_the_perfect_film": "Ga at 1.87 Å (4 O), Ga at 1.91 Å (4 O), Zn at 2.02 Å (4 O)", "moved_from_there_Å": 0.26, "initial-state_shift_in_r²SCAN_eV": 0.96, "of_which_the_change_from_the_perfect_film_eV": 0.69, "absorption_in_the_perfect_film": {"cross-section_in_Mb_at_every_0.5_eV_from_528_eV": {"r²SCAN, whole hole": "0.00 0.00 0.00 0.00 0.00 0.00 0.01 0.04 0.11 0.35 0.72 1.08 1.23 1.14 1.01 0.92 0.94 0.94 0.86 0.76 0.62 0.50 0.46 0.42 0.40 0.42 0.44 0.45 0.44 0.43 0.38 0.35 0.35 0.38 0.38 0.37 0.37 0.37 0.40 0.42 0.42", "r²SCAN, half a hole": "0.00 0.00 0.00 0.00 0.00 0.00 0.01 0.04 0.14 0.28 0.48 0.75 1.00 1.13 1.06 1.06 1.14 1.16 1.17 1.10 0.90 0.77 0.64 0.55 0.51 0.54 0.58 0.58 0.56 0.50 0.44 0.43 0.46 0.44 0.42 0.41 0.42 0.44 0.45 0.45 0.46", "LAK, whole hole": "0.00 0.00 0.00 0.00 0.00 0.00 0.02 0.06 0.15 0.43 0.80 1.10 1.18 1.09 0.99 0.91 0.91 0.87 0.78 0.69 0.58 0.48 0.44 0.41 0.41 0.42 0.43 0.42 0.42 0.42 0.38 0.34 0.35 0.38 0.37 0.37 0.36 0.36 0.39 0.40 0.40"}, "peaks_in_eV_(and_Mb)": {"r²SCAN, whole hole": "534.0 (1.23), 541.5 (0.45)", "r²SCAN, half a hole": "534.5 (1.13), 537.0 (1.17), 541.1 (0.58)", "LAK, whole hole": "533.9 (1.18)"}, "edge_eV": {"r²SCAN, whole hole": 532.35, "r²SCAN, half a hole": 532.41, "LAK, whole hole": 532.21}, "mean_energy_eV": {"r²SCAN, whole hole": 538.5, "r²SCAN, half a hole": 538.88, "LAK, whole hole": 538.42}}, "absorption_with_the_defect": {"cross-section_in_Mb_at_every_0.5_eV_from_528_eV": {"r²SCAN, whole hole": "0.00 0.00 0.00 0.00 0.00 0.00 0.00 0.01 0.03 0.10 0.53 1.35 1.65 1.30 0.90 0.73 0.74 0.80 0.83 0.86 0.82 0.64 0.47 0.39 0.39 0.40 0.40 0.40 0.44 0.46 0.43 0.39 0.38 0.38 0.37 0.34 0.31 0.32 0.35 0.38 0.42", "r²SCAN, half a hole": "0.00 0.00 0.00 0.00 0.00 0.00 0.00 0.01 0.04 0.15 0.42 0.81 1.18 1.30 1.13 0.97 0.96 0.99 1.04 1.14 1.13 0.90 0.64 0.55 0.53 0.51 0.51 0.56 0.58 0.55 0.49 0.46 0.46 0.45 0.42 0.36 0.35 0.37 0.40 0.45 0.47", "LAK, whole hole": "0.00 0.00 0.00 0.00 0.00 0.00 0.00 0.01 0.04 0.22 0.88 1.50 1.40 1.06 0.80 0.71 0.75 0.81 0.82 0.82 0.72 0.55 0.43 0.38 0.38 0.40 0.41 0.42 0.44 0.44 0.41 0.38 0.37 0.38 0.37 0.33 0.31 0.32 0.34 0.37 0.39"}, "peaks_in_eV_(and_Mb)": {"r²SCAN, whole hole": "533.9 (1.66), 537.6 (0.86), 542.4 (0.46)", "r²SCAN, half a hole": "534.4 (1.30), 537.7 (1.16), 541.9 (0.58)", "LAK, whole hole": "533.6 (1.54), 537.4 (0.82), 542.2 (0.45)"}, "edge_eV": {"r²SCAN, whole hole": 532.75, "r²SCAN, half a hole": 532.73, "LAK, whole hole": 532.54}, "mean_energy_eV": {"r²SCAN, whole hole": 538.48, "r²SCAN, half a hole": 538.86, "LAK, whole hole": 538.4}}, "change_from_the_perfect_film_eV": {"edge": {"r²SCAN, whole hole": 0.4, "r²SCAN, half a hole": 0.32, "LAK, whole hole": 0.32}, "mean energy": {"r²SCAN, whole hole": -0.02, "r²SCAN, half a hole": -0.01, "LAK, whole hole": -0.03}}, "run_times": ["r²SCAN ground state, with core levels and field gradients, in VASP, 2 runs (167 to 168 atoms): 502 to 736 s each on 16 vCPUs (AMD EPYC, Intel Xeon).", "r²SCAN single point with a core hole, and its absorption at that density, in VASP, 2 runs (167 to 168 atoms): 1,356 to 2,190 s each on 16 vCPUs (AMD EPYC, Intel Xeon).", "r²SCAN single point with half a core hole, and its absorption at that density, in VASP, 2 runs (167 to 168 atoms): 1,885 to 2,288 s each on 16 vCPUs (Intel Xeon).", "LAK single point with a core hole, and its absorption at that density, in VASP, 2 runs (167 to 168 atoms): 2,416 to 2,751 s each on 16 vCPUs (AMD EPYC).", "LAK ground state, with core levels and field gradients, in VASP, 2 runs (167 to 168 atoms): 697 to 845 s each on 16 vCPUs (AMD EPYC)."]}